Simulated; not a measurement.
{"material": "HfO2 with Si on 6.25% of the cation sites, with the dopants in quasi-random arrangement 2, stress-free", "series": ["HfO2 with 2 Si on cation sites, in a cell of 32 formula units, stress-free: the dopants' arrangement changes", "HfO2 with 2 X on cation sites, in a cell of 32 formula units, with the dopants in quasi-random arrangement 2, stress-free: the element X changes", "HfO2 with n Si on cation sites, in a cell of 32 formula units, with the dopants in quasi-random arrangement 2, stress-free: the number n changes"], "method": "Plane-wave PAW DFT in our DFT code, with static nuclei, in a neutral periodic cell of 32 formula units, Hf30Si2O64. Structures were searched with the learned potential PET-MAD, which also proposed the steps, and relaxed on r²SCAN+rVV10's forces at the k-point (¼, ¼, ¼). Values in r²SCAN, PBEsol and LDA are each relaxed again in that functional, on its own lattice, and HSE06's are single points on the r²SCAN+rVV10 structures. Energies, gaps and charges are taken on four k-points that include Γ, after a search for lower electronic states, which also tries spin in the main method, and in the others if the gap is narrow. A gap is between the last filled and the first empty level there, a defect's included. The smooth cutoff is centred at 570 eV, or 510 eV in HSE06. The cell's edges are free and its angles held, but for the monoclinic phase's own. The polar phase's long axis is a, its polar and spacer layers alternate along b, and its polar axis is c. Space groups are those of the pure oxides. Each phase was tested for a plateau by relaxing its atoms further, towards 0.001 eV/Å, and then its cell if they moved, and any fall of over 0.5 meV per formula unit was kept. The cations are in one fixed quasi-random arrangement. Coordinations are Hoppe's effective ones, with their weighted bond lengths. The search for the tetragonal phase leans against forms in which Hf and Zr lose their eighth bond, and of two searches for a sevenfold phase, one that keeps it whole is preferred to one that half collapses. Two cells' levels are lined up by the mean electrostatic potential at their O atoms. There is no vibrational, surface or interface energy.", "known_errors": ["The checks against measurements give mean differences, for r²SCAN+rVV10 unless another method is named. Our marks were set beforehand. A value's is in brackets, and changes between compositions or stresses have to be within 50% of their size, with 80% going the right way.", "The polar phase's lattice constants, against measured ones of HfO2 with Ce, Y or Zr and of ZrO2: 0.6% off on 16 values (mark 1%). This met our marks.", "The HSE06 gap, against a film of Hf0.5Zr0.5O2: 6% too high on 1 value (mark 10%). This met our marks.", "The tetragonal phase's energy over the monoclinic's at 0 K, against the heats of that change in hot HfO2 and ZrO2: 28% too high on 2 values (mark 30%); the change is 98% off. This missed our marks.", "Whether the dopants with which one lab found a high remanent polarisation (Y, La, Sr, Ba, Nd, Sm and Er) favour polar over monoclinic HfO2, at 6.25%, more than those with a low one (Al, Ga, In, Mg, Co and Ni): 42 of 42 pairs go the right way. This met our marks. The order within either group wasn't tested.", "Which way HfO2's phases move with more Y, Sr, Ba, Mg or Ce, against experiment: 5 of 6 go the right way. This met our marks. The wrong one is Mg's.", "Other dopants weren't checked, nor the effects of vacancies or strain.", "VASP's r²SCAN+rVV10 differs by 6% on 23 energies (of 36 meV per formula unit on average).", "In undoped crystals, on 33 energies (of 47 meV per formula unit on average), the differences from the RPA are 6% for r²SCAN+rVV10, 33% for r²SCAN, 13% for PBEsol, 35% for LDA and 50% for HSE06.", "A doped cell's stress-free phases are searched twice, the second time harder. So a lower form may remain.", "Another quasi-random arrangement of the dopants changed 84 energies between phases by 24% on average, and 28 meV per formula unit at most."], "doubts": ["Some of these results are doubtful; see the notes after them."], "energy_over_the_polar_phase_meV_per_formula_unit": {"monoclinic (P2₁/c)": {"r²SCAN+rVV10": -42.4, "r²SCAN": -58.9, "PBEsol": -54.0, "LDA": -44.1, "HSE06": -68.4, "methods_agree_on_the_sign": "yes"}, "antipolar orthorhombic (Pbca)": {"PBEsol": 0.0, "LDA": 0.5, "methods_agree_on_the_sign": "too close to tell"}, "tetragonal (P4₂/nmc)": {"PBEsol": 0.0, "LDA": -0.9, "methods_agree_on_the_sign": "too close to tell"}, "non-polar orthorhombic (Pbcn)": {"r²SCAN+rVV10": 34.2, "r²SCAN": 0.2, "PBEsol": 33.3, "HSE06": -15.9, "methods_agree_on_the_sign": "no among these, but there is no value in LDA"}}, "lowest_of_these": {"r²SCAN+rVV10": "monoclinic", "r²SCAN": "monoclinic", "PBEsol": "monoclinic", "LDA": "monoclinic", "HSE06": "monoclinic"}, "changes": {"from": "HfO2 with Si on 6.25% of the cation sites, stress-free", "the polar phase's own energy, in meV per formula unit": {"r²SCAN+rVV10": 3.4, "r²SCAN": 5.1, "PBEsol": 4.2, "LDA": 2.6, "methods_agree_on_the_sign": "yes"}, "the monoclinic (P2₁/c) phase's energy over the polar phase's, in meV per formula unit": {"r²SCAN+rVV10": -1.0, "r²SCAN": -1.0, "PBEsol": -0.8, "LDA": -1.0, "HSE06": -0.7, "methods_agree_on_the_sign": "too close to tell"}, "the antipolar orthorhombic (Pbca) phase's energy over the polar phase's, in meV per formula unit": {"r²SCAN": -27.1, "HSE06": -32.2, "methods_agree_on_the_sign": "yes"}, "the tetragonal (P4₂/nmc) phase's energy over the polar phase's, in meV per formula unit": {"methods_agree_on_the_sign": "yes", "note": "In the other case the tetragonal cell has lost many of its eighth bonds."}, "the non-polar orthorhombic (Pbcn) phase's energy over the polar phase's, in meV per formula unit": {"methods_agree_on_the_sign": "yes among these, but there is no value in LDA", "note": "The other case's record lists a doubt on this."}, "the polar phase's gap, in eV": {"r²SCAN+rVV10": -0.32, "r²SCAN": -0.32, "PBEsol": -0.3, "LDA": -0.29, "HSE06": -0.34, "methods_agree_on_the_sign": "yes"}, "the polar phase's last filled and first empty levels, in eV": {"HSE06": [0.23, -0.1]}}, "phases": {"polar orthorhombic (Pca2₁)": {"search": "PET-MAD relaxed 51 starts, of which 51 kept this phase, and r²SCAN+rVV10 refined 3.", "r²SCAN+rVV10": {"a_b_c_A": [5.231, 4.995, 5.031], "volume_per_cation_site_A3": 32.87, "by_element": {"Si": {"bond_A": 1.791, "bader_charge_e": 3.29}, "Hf": {"coordination": 6.6, "bond_A": 2.122, "bader_charge_e": 2.73}, "O": {"coordination": 3.1, "bond_A": 2.082, "bader_charge_e": -1.38}}, "mean_anion_shifts_from_fluorite_A": {"tetragonal_along_a": 0.376, "polar_along_c": 0.228, "antipolar_along_c": 0.298}, "rms_shift_from_the_pure_phase_A": 0.19}, "r²SCAN": {"a_b_c_A": [5.255, 5.008, 5.048]}, "PBEsol": {"a_b_c_A": [5.228, 4.996, 5.03]}, "LDA": {"a_b_c_A": [5.176, 4.956, 4.985]}, "gap_eV": {"r²SCAN+rVV10": 4.59, "r²SCAN": 4.62, "PBEsol": 4.03, "LDA": 4.0, "HSE06": 5.75}}, "monoclinic (P2₁/c)": {"search": "PET-MAD relaxed 75 starts, of which 75 kept this phase, and r²SCAN+rVV10 refined 9.", "r²SCAN+rVV10": {"a_b_c_A": [5.274, 5.109, 5.125], "angles_deg": [90.0, 90.0, 99.5], "volume_per_cation_site_A3": 34.05, "by_element": {"Si": {"coordination": 4.3, "bond_A": 1.713, "bader_charge_e": 3.29}, "Hf": {"coordination": 6.6, "bond_A": 2.12, "bader_charge_e": 2.72}, "O": {"coordination": 3.1, "bond_A": 2.073, "bader_charge_e": -1.38}}}, "r²SCAN": {"a_b_c_A": [5.291, 5.125, 5.134], "angles_deg": [90.0, 90.0, 99.6]}, "PBEsol": {"a_b_c_A": [5.269, 5.105, 5.132], "angles_deg": [90.0, 90.0, 99.7]}, "LDA": {"a_b_c_A": [5.216, 5.056, 5.094], "angles_deg": [90.0, 90.0, 99.7]}, "gap_eV": {"r²SCAN+rVV10": 4.25, "r²SCAN": 4.25, "PBEsol": 3.66, "LDA": 3.63, "HSE06": 5.41}, "last_filled_and_first_empty_levels'_shifts_from_the_polar_phase_eV": {"HSE06": [0.14, -0.2]}}, "antipolar orthorhombic (Pbca)": {"search": "PET-MAD relaxed 83 starts, of which 83 kept this phase, and r²SCAN+rVV10 refined 3.", "r²SCAN+rVV10": {"a_b_c_A": [5.158, 5.042, 5.06], "volume_per_cation_site_A3": 32.89, "by_element": {"Si": {"coordination": 4.0, "bond_A": 1.667, "bader_charge_e": 3.31}, "Hf": {"coordination": 6.7, "bond_A": 2.129, "bader_charge_e": 2.74}, "O": {"coordination": 3.1, "bond_A": 2.067, "bader_charge_e": -1.39}}}, "r²SCAN": {"a_b_c_A": [5.169, 5.056, 5.074]}, "PBEsol": {"a_b_c_A": [5.157, 5.04, 5.059]}, "LDA": {"a_b_c_A": [5.115, 4.996, 5.015]}, "gap_eV": {"r²SCAN+rVV10": 4.55, "r²SCAN": 4.56, "PBEsol": 3.98, "LDA": 3.95, "HSE06": 5.72}, "last_filled_and_first_empty_levels'_shifts_from_the_polar_phase_eV": {"HSE06": [-0.09, -0.13]}}, "tetragonal (P4₂/nmc)": {"search": "PET-MAD relaxed 107 starts, of which 106 kept this phase, and r²SCAN+rVV10 refined 5.", "r²SCAN+rVV10": {"a_b_c_A": [5.201, 5.05, 5.047], "volume_per_cation_site_A3": 33.14, "by_element": {"Si": {"coordination": 4.4, "bond_A": 1.693, "bader_charge_e": 3.31}, "Hf": {"bond_A": 2.121, "bader_charge_e": 2.74}, "O": {"coordination": 3.0, "bond_A": 2.067, "bader_charge_e": -1.39}}, "rms_shift_from_the_pure_phase_A": 0.33, "share_of_Hf_and_Zr_with_eight_bonds_of_those_that_vacancies_allow": 0.43}, "r²SCAN": {"a_b_c_A": [5.227, 5.061, 5.059]}, "PBEsol": {"a_b_c_A": [5.195, 5.05, 5.047]}, "LDA": {"a_b_c_A": [5.108, 5.015, 5.004]}, "gap_eV": {"r²SCAN+rVV10": 5.02, "r²SCAN": 5.0, "PBEsol": 4.44, "LDA": 4.33, "HSE06": 6.2}, "last_filled_and_first_empty_levels'_shifts_from_the_polar_phase_eV": {"HSE06": [-0.32, 0.13]}}, "non-polar orthorhombic (Pbcn)": {"search": "PET-MAD relaxed 51 starts, of which 51 kept this phase, and r²SCAN+rVV10 refined 2.", "r²SCAN+rVV10": {"a_b_c_A": [5.619, 4.882, 5.139], "volume_per_cation_site_A3": 35.24, "by_element": {"Si": {"coordination": 5.2, "bond_A": 1.8, "bader_charge_e": 3.3}, "Hf": {"coordination": 5.8, "bond_A": 2.079, "bader_charge_e": 2.74}, "O": {"coordination": 2.8, "bond_A": 2.048, "bader_charge_e": -1.39}}}, "r²SCAN": {"a_b_c_A": [5.671, 4.866, 5.19]}, "PBEsol": {"a_b_c_A": [5.645, 4.87, 5.145]}, "gap_eV": {"r²SCAN+rVV10": 5.1, "r²SCAN": 4.75, "PBEsol": 4.37, "HSE06": 6.26}, "last_filled_and_first_empty_levels'_shifts_from_the_polar_phase_eV": {"HSE06": [-0.45, 0.05]}}}, "r²SCAN+rVV10_structure_of_the_polar_phase": {"cell_A": [[10.462, 0.0, 0.0], [0.0, 9.99, 0.0], [0.0, 0.0, 10.063]], "fractional_positions": {"Si": "0.0307 0.9938 0.0099; 0.9760 0.2702 0.2841", "Hf": "0.0158 0.0160 0.4833; 0.9750 0.2351 0.7453; 0.0150 0.5029 0.0005; 0.0162 0.5149 0.5095; 0.9852 0.7383 0.2484; 0.9868 0.7530 0.7562; 0.2342 0.0089 0.2373; 0.2198 0.0060 0.7501; 0.2681 0.2448 0.0076; 0.2670 0.2421 0.4964; 0.2347 0.5025 0.2577; 0.2317 0.5065 0.7488; 0.2636 0.7352 0.9996; 0.2638 0.7468 0.4991; 0.5123 0.0023 0.9995; 0.5134 0.0097 0.4944; 0.4907 0.2395 0.2485; 0.4778 0.2401 0.7481; 0.5206 0.5069 0.9967; 0.5168 0.5092 0.5008; 0.4858 0.7385 0.2472; 0.4813 0.7400 0.7475; 0.7442 0.0059 0.2397; 0.7237 0.0080 0.7442; 0.7779 0.2366 0.0046; 0.7628 0.2397 0.4944; 0.7376 0.5071 0.2504; 0.7360 0.5083 0.7504; 0.7683 0.7462 0.9989; 0.7670 0.7453 0.5008", "O": "0.1441 0.1090 0.0872; 0.1046 0.1638 0.3460; 0.1291 0.1478 0.6163; 0.0657 0.0980 0.8645; 0.0664 0.3812 0.1950; 0.1858 0.4160 0.4391; 0.0638 0.4107 0.6841; 0.1807 0.4026 0.9288; 0.1357 0.6283 0.1289; 0.1160 0.6481 0.3784; 0.1356 0.6458 0.6281; 0.1138 0.6396 0.8785; 0.0661 0.8994 0.1593; 0.1815 0.9173 0.4165; 0.0654 0.9050 0.6562; 0.1733 0.8992 0.9266; 0.3912 0.1068 0.1244; 0.3638 0.1058 0.3695; 0.3795 0.1036 0.6209; 0.3430 0.1117 0.8722; 0.3202 0.3374 0.1839; 0.4362 0.3391 0.4282; 0.3144 0.3406 0.6750; 0.4341 0.3397 0.9302; 0.3875 0.6008 0.1249; 0.3661 0.6060 0.3746; 0.3827 0.6070 0.6225; 0.3648 0.6022 0.8741; 0.3185 0.8393 0.1745; 0.4325 0.8397 0.4262; 0.3119 0.8406 0.6793; 0.4275 0.8386 0.9252; 0.6418 0.1407 0.1214; 0.6197 0.1426 0.3698; 0.6285 0.1487 0.6196; 0.5923 0.1312 0.8701; 0.5775 0.4046 0.1758; 0.6836 0.4100 0.4270; 0.5651 0.4115 0.6822; 0.6889 0.4063 0.9295; 0.6379 0.6422 0.1224; 0.6187 0.6439 0.3721; 0.6353 0.6434 0.6226; 0.6156 0.6442 0.8726; 0.5713 0.9068 0.1774; 0.6880 0.9152 0.4269; 0.5611 0.9065 0.6700; 0.6802 0.9065 0.9247; 0.8963 0.0756 0.0830; 0.8765 0.1253 0.3477; 0.8788 0.1017 0.6059; 0.8273 0.1395 0.8426; 0.8379 0.3239 0.1958; 0.9393 0.3432 0.4290; 0.8176 0.3476 0.6636; 0.9361 0.3404 0.9259; 0.8870 0.5961 0.1288; 0.8673 0.6055 0.3794; 0.8869 0.6139 0.6301; 0.8679 0.6115 0.8792; 0.8160 0.8294 0.1811; 0.9303 0.8482 0.4184; 0.8156 0.8410 0.6820; 0.9384 0.8616 0.9333"}}, "notes_on_the_results": {"doubts": ["The cell that is listed as tetragonal is so only on average. It has distorted with the cell's own period, and only 43% of the Hf and Zr that could have eight bonds keep them. An undistorted tetragonal phase would lie higher.", "In LDA, the Pbcn phase relaxed to a structure nearer to the polar phase. It ended 0.16 Å rms from the pure polar phase, with 0 atoms over 0.7 Å from its sites, and 8% of the way to the Pbcn phase."]}, "run_times": ["one phase's search with PET-MAD, and its r²SCAN+rVV10 relaxations in our DFT code, 5 runs (96 atoms): 293 to 775 s each on 4 vCPUs (AMD EPYC).", "one phase's search with PET-MAD, and its r²SCAN+rVV10 relaxations in our DFT code, 5 runs (96 atoms): 177 to 1,224 s each on 8 vCPUs (AMD EPYC).", "tighter r²SCAN+rVV10 relaxations of the phases in our DFT code, 5 runs (96 atoms): 53 to 117 s each on 8 vCPUs (AMD EPYC, Intel Xeon).", "r²SCAN+rVV10 single points in our DFT code, with a search for lower electronic states and Bader charges (96 atoms): 2,946 s on 8 vCPUs (Intel Xeon).", "the phases, bands and saddle relaxed again in r²SCAN, in our DFT code, with steps from PET-MAD (96 atoms): 5,054 s on 8 vCPUs (Intel Xeon).", "tighter r²SCAN relaxations of the phases in our DFT code (96 atoms): 486 s on 8 vCPUs (Intel Xeon).", "r²SCAN single points in our DFT code, with a search for lower electronic states (96 atoms): 860 s on 8 vCPUs (AMD EPYC).", "the phases, bands and saddle relaxed again in PBEsol, in our DFT code, with steps from PET-MAD (96 atoms): 2,427 s on 8 vCPUs (Intel Xeon).", "tighter PBEsol relaxations of the phases in our DFT code (96 atoms): 318 s on 8 vCPUs (Intel Xeon).", "PBEsol single points in our DFT code, with a search for lower electronic states (96 atoms): 243 s on 8 vCPUs (Intel Xeon).", "the phases, bands and saddle relaxed again in LDA, in our DFT code, with steps from PET-MAD (96 atoms): 5,176 s on 8 vCPUs (Intel Xeon).", "tighter LDA relaxations of the phases in our DFT code (96 atoms): 255 s on 8 vCPUs (Intel Xeon).", "LDA single points in our DFT code, with a search for lower electronic states (96 atoms): 376 s on 8 vCPUs (Intel Xeon).", "HSE06 single points in our DFT code, with a search for lower electronic states (96 atoms): 5,273 s on 16 vCPUs (Intel Xeon).", "r²SCAN+rVV10 single points in our DFT code, with a search for lower electronic states (96 atoms): 445 s on 8 vCPUs (Intel Xeon).", "HSE06 single points in our DFT code, with a search for lower electronic states (96 atoms): 99 s on one H100."]}